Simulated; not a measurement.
{"formula": "CoRhTaO6", "space_group": "P4_2nm", "property": "plasma frequency and Fermi velocity", "method": {"name": "r²SCAN+U (U = 2.3 eV on Co)", "program": "The DFT code and BoltzTraP2 26.3.1", "known_error": "In our tests on 28 metals, its plasma frequencies missed the measured ones by 13% in the median and were mostly too high, most of all in the magnets Fe and FeSn, at 1.7 and 2.6 times the measured."}, "notes": ["BoltzTraP2 interpolated the bands from 451 irreducible k-points. The sums over the Fermi surface are at 300 K, without spin–orbit coupling. The plasma frequency is Drude's, unscreened. All electrons are taken to have one mean free path λ, which isn't calculated. Correlations that make electrons heavier are left out.", "These figures depend on the U, and this method can leave a real Mott insulator metallic.", "These are the figures of the magnetic order that is given, and can change much with that order.", "The remaining notes are on the crystal's structure and ground state.", "The magnetic orders were compared without spin–orbit coupling, which is strong on Rh, and can change which is lowest.", "r²SCAN+U can choose the wrong magnetic order, or give one to a crystal that really has none."], "caution": "Some of these results are doubtful; see the notes after them.", "values": {"plasma_frequency_eV": 0.25, "rms_fermi_velocity_1e5_m_per_s": 0.86, "resistivity_times_mean_free_path_1e-16_ohm_m2": 753, "lowest_plasma_frequency_eV": 0.19, "highest_plasma_frequency_eV": 0.27, "resistivity_times_mean_free_path_along_best_axis_1e-16_ohm_m2": 659, "resistivity_times_mean_free_path_along_worst_axis_1e-16_ohm_m2": null, "spin_polarisation_of_current_percent": -100}, "structure": {"cell": {"a": 4.562, "c": 8.93}, "sites": [["Co", "2a", 0, 0, 0], ["Rh", "2a", 0, 0, 0.3361], ["Ta", "2a", 0, 0, 0.6616], ["O", "4c", 0.1913, 0.1913, 0.1632], ["O", "4c", 0.1947, 0.1947, 0.8364], ["O", "4c", 0.2084, 0.2084, 0.5058]], "relaxed_in": "r²SCAN+U (U = 2.3 eV on Co)", "starting_structure": "a calculated one from the Alexandria database"}, "ground_state": {"method": "r²SCAN+U", "program": "dft", "energy_above_hull_meV_per_atom": 78, "magnetic_order": "ferromagnetic", "kind_of_order_is_decided_in_this_method": false}, "notes_on_the_results": {"notes": ["The plasma frequency is 0.27 eV in the ab plane and 0.19 along c, with a root mean square of 0.25.", "The resistivity times λ is 659 × 10⁻¹⁶ Ω m² in the ab plane and 1100 along c, with a harmonic mean of 753. A product of over 999 isn't given as a value, since it is only rough, and the k-mesh's noise can make it far too low.", "The mean plasma frequency is 0.00 eV for the majority spin and 0.25 eV for the minority spin, which add in squares. In these sums the two spins have 0.00 and 0.03 states per eV and atom. With one relaxation time, the current's spin polarisation is 100%, in favour of the minority spin.", "A plasma frequency under 0.2 eV may be mostly the k-mesh's noise.", "In this method it has few carriers, whose number rests on bands that only touch or barely overlap, so these figures are only rough.", "The remaining notes are on the crystal's structure and ground state.", "The magnetic order is undecided, since the orders that were compared may have ended in different structures or states.", "The crystal comes out as a metal with its U, which suits insulators: a U favours moments, and an order of charges or orbitals that would open a gap can be missed."]}, "run_times": {"this_property": ["r²SCAN+U single point with band energies, 2 runs (18 atoms, 486 k-points, spin-polarised): 4.9 min (bands at 65 k-points) and 7.4 min (bands at 183 k-points) on 4 vCPUs (Intel Xeon).", "r²SCAN+U single point with band energies, 3 runs (18 atoms, 486 k-points, spin-polarised): from 1.9 min (bands at 320 k-points) to 4.7 min (bands at 451 k-points) on 16 vCPUs (Intel Xeon), summing to 9.2 min.", "BoltzTraP2, band interpolation and Boltzmann transport, 3 runs (18 atoms, 6 bands): from 4 s (65 irreducible k-points) to 6 s (451 irreducible k-points) on 4 vCPUs (AMD EPYC), summing to 14 s.", "Together these used 3.3 vCPU-hours."]}}